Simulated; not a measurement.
{"formula": "AgPaI6", "space_group": "C2/m", "property": "Bader charges", "method": {"name": "r²SCAN+rVV10, with Bader's analysis of the density", "program": "our DFT code", "known_error": "In our tests on over 100 crystals, our DFT code's and VASP's mean charges of an element differed by 0.01 e in the median, and by about 0.3 e at most, in perchlorates, where our DFT code's match a calculation with all the electrons."}, "notes": ["A Bader charge is not an oxidation state: in a salt it's usually smaller, and in an alloy it also counts how the atoms share the space.", "Our own script averages the atoms' charges, and gives any maximum of the density on a bond between two like atoms of a non-metal or metalloid to those atoms.", "The values leave out spin–orbit coupling.", "The remaining notes are on the crystal's structure and ground state.", "Few compounds of Pa have been made, so a missing competing phase is likelier than usual.", "Where empty 5f levels set the gap, that in r²SCAN+rVV10 can be far narrower than a hybrid functional's, and we haven't tested it against measurement.", "With spin–orbit coupling a gap in r²SCAN+rVV10 is usually too narrow, so it needn't be nearer the real one than the gap without."], "structure": {"cell": {"a": 7.362, "b": 12.746, "c": 7.338, "beta": 112.36}, "sites": [["Ag", "2a", 0, 0, 0], ["Pa", "2d", 0, 0.5, 0.5], ["I", "4i", 0.26, 0, 0.7375], ["I", "8j", 0.2516, 0.1682, 0.2487]], "relaxed_in": "r²SCAN+rVV10", "starting_structure": "a calculated one from the Open Quantum Materials Database"}, "values": {"mean_charges_e": {"Ag": 0.41, "Pa": 2.13, "I": -0.42}, "mean_basin_volumes_Å3": {"Ag": 20.9, "Pa": 20.8, "I": 46.0}}, "ground_state": {"method": "r²SCAN+rVV10", "program": "our DFT code", "energy_above_hull_meV_per_atom": 0, "magnetic_order": "none"}, "run_times": {"this_property": ["Our DFT code, r²SCAN+rVV10 single point with Bader charges (8 atoms, 5×5×5 k-mesh): 64 s on 4 vCPUs (Intel Xeon)."]}}